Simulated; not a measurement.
{"formula": "C14H17N3", "space_group": "P-1", "property": "spin–orbit splittings at the band edges", "method": {"name": "r²SCAN with spin–orbit coupling", "program": "dft", "known_error": "In our tests on 11 semiconductors with no atom heavier than tellurium, r²SCAN's split-off energies were typically 5% under the measured ones (in Carrier and Wei, arXiv:cond-mat/0403409), while its gaps are usually too narrow, and its spin splittings have had only one test against measurement (Sakano et al., arXiv:1205.3005)."}, "notes": ["The bands, and so the gap, were made self-consistent with spin–orbit coupling, with no atom moved.", "The crystal has an inversion, which with time reversal keeps every level twofold, so no band's spins are split.", "Coordinates of k are in the reciprocal axes of the conventional cell.", "The remaining notes are on the crystal's structure and ground state.", "In a crystal of molecules, the gap in r²SCAN+rVV10 was typically 35 to 45% narrower than by G₀W₀ in our tests."], "values": {"r²SCAN_gap_without_the_coupling_eV": 2.85, "r²SCAN_gap_with_the_coupling_eV": 2.85, "valence_top_at": "zone-boundary point k = (0, 0, 0.5)", "conduction_bottom_at": "near k = (−0.04, 0.25, 0.54)", "valence_spin_splitting_meV": 0, "valence_spin_splitting_coefficient_α_eV_Å": 0, "conduction_spin_splitting_meV": 0, "conduction_spin_splitting_coefficient_α_eV_Å": 0}, "structure": {"cell": {"a": 7.443, "b": 8.746, "c": 9.918, "alpha": 79.48, "beta": 84.41, "gamma": 80.1}, "sites": [["C", "2i", 0.0457, 0.2709, 0.4866], ["C", "2i", 0.0487, 0.86, 0.7238], ["C", "2i", 0.1024, 0.924, 0.8407], ["C", "2i", 0.1192, 0.7911, 0.4965], ["C", "2i", 0.1601, 0.2635, 0.37], ["C", "2i", 0.1616, 0.857, 0.6064], ["C", "2i", 0.1952, 0.3357, 0.03], ["C", "2i", 0.1961, 0.7301, 0.2622], ["C", "2i", 0.2355, 0.1906, 0.1397], ["C", "2i", 0.2378, 0.7903, 0.3747], ["C", "2i", 0.2831, 0.4648, 0.7897], ["C", "2i", 0.316, 0.3181, 0.899], ["C", "2i", 0.3372, 0.3243, 0.355], ["C", "2i", 0.396, 0.8605, 0.3595], ["H", "2i", 0.0089, 0.0295, 0.8608], ["H", "2i", 0.0881, 0.3221, 0.5675], ["H", "2i", 0.0519, 0.3534, 0.0067], ["H", "2i", 0.1059, 0.8375, 0.9355], ["H", "2i", 0.1404, 0.4892, 0.7636], ["H", "2i", 0.2156, 0.4403, 0.0687], ["H", "2i", 0.2376, 0.9568, 0.8142], ["H", "2i", 0.2207, 0.0846, 0.1014], ["H", "2i", 0.2839, 0.9101, 0.5999], ["H", "2i", 0.2893, 0.2163, 0.8586], ["H", "2i", 0.3128, 0.5679, 0.8263], ["H", "2i", 0.3475, 0.381, 0.4422], ["H", "2i", 0.3495, 0.4096, 0.2609], ["H", "2i", 0.3755, 0.174, 0.1692], ["H", "2i", 0.3694, 0.4517, 0.6955], ["H", "2i", 0.4513, 0.2274, 0.3537], ["H", "2i", 0.4603, 0.2936, 0.9221], ["N", "2i", 0.1132, 0.1977, 0.2655], ["N", "2i", 0.16, 0.6826, 0.1675], ["N", "2i", 0.4744, 0.0791, 0.6521]], "relaxed_in": "r²SCAN+rVV10", "starting_structure": "a measured one from the Crystallography Open Database"}, "ground_state": {"method": "r²SCAN+rVV10", "program": "dft", "energy_above_hull_meV_per_atom": 166, "magnetic_order": "none"}, "notes_on_the_results": {"notes": ["Without the coupling, neither edge is a threefold level that lies clear of the other bands, so no split-off energy is given."]}, "run_times": {"this_property": ["r²SCAN single point, 2 runs (68 atoms): 4 s (18 k-points) and 30 s (72 k-points) on 16 vCPUs.", "r²SCAN single point with band energies, 2 runs (68 atoms, 18 k-points): 9 s (bands at 46 k-points) and 48 s (bands at 96 k-points) on 16 vCPUs.", "r²SCAN+SOC single point with band energies (68 atoms, 18 k-points, with a search for the band edges over many further k-points): 21 s on 16 vCPUs (AMD EPYC).", "Together these used 30 vCPU-minutes."]}}